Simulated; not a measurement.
{"formula": "Th2IrBr2", "space_group": "R-3m", "property": "Bader charges", "method": {"name": "r²SCAN+rVV10, with Bader's analysis of the density", "program": "our DFT code", "known_error": "In our tests on over 100 crystals, our DFT code's and VASP's mean charges of an element differed by 0.01 e in the median, and by about 0.3 e at most, in perchlorates, where our DFT code's match a calculation with all the electrons."}, "notes": ["A Bader charge is not an oxidation state: in a salt it's usually smaller, and in an alloy it also counts how the atoms share the space.", "Our own script averages the atoms' charges, and gives any maximum of the density on a bond between two like atoms of a non-metal or metalloid to those atoms.", "Electrons between the atoms, as in an electride, count as an atom's unless the density has a maximum there.", "The values leave out spin–orbit coupling."], "values": {"mean_charges_e": {"Th": 1.88, "Ir": -2.33, "Br": -0.72}, "mean_basin_volumes_Å3": {"Th": 23.1, "Ir": 30.4, "Br": 37.4}}, "structure": {"cell": {"a": 4.127, "c": 30.873}, "sites": [["Th", "6c", 0, 0, 0.384], ["Ir", "3a", 0, 0, 0], ["Br", "6c", 0, 0, 0.2159]], "relaxed_in": "r²SCAN+rVV10", "starting_structure": "a calculated one from the Alexandria database"}, "ground_state": {"method": "r²SCAN+rVV10", "program": "our DFT code", "energy_above_hull_meV_per_atom": 0, "magnetic_order": "none"}, "run_times": {"this_property": ["Our DFT code, r²SCAN+rVV10 single point with Bader charges (5 atoms, 722 k-points, spin-polarised): 20 s on 16 vCPUs (Intel Xeon)."]}}